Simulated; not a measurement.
{"formula": "Er2(SO4)3", "space_group": "Pbcn", "property": "refractive index and optical absorption", "method": {"name": "r²SCAN by independent particles, moved to HSE06's gap, without excitons, local fields, phonons or spin–orbit coupling", "program": "our DFT code", "known_error": "We have no test with 4f electrons held in the core, and in our tests on 54 other crystals with direct gaps over 1.2 eV, it missed the refractive index measured below the gap by 3% on average."}, "notes": ["The 4f electrons of Er are held in the core, so every transition from or to them is missing, and the real crystal can absorb light below these onsets.", "The onsets share the error of HSE06's gap. In our tests on 19 crystals other than halides to which it gave over 6 eV, HSE06 missed the measured gap, mostly an edge of absorption, by 0.65 eV on average, and was usually too narrow.", "The remaining notes are on the crystal's structure and ground state.", "Er is calculated as trivalent, with its 4f electrons held in the core, so their moment and levels are left out. Its PAW file is pslibrary's, regenerated with an added f projector that was set by agreement with VASP.", "The gap in r²SCAN is usually too narrow, but the 4f levels that are left out, above all Pr's and Tb's, can really lie inside a wide gap, and make the real one narrower still."], "values": {"refractive_index_at_long_wavelengths": 1.55, "electronic_permittivity": 2.4, "refractive_index_at_589_nm": 1.56, "birefringence_at_long_wavelengths": 0.002, "birefringence_at_589_nm": 0.002, "abbe_number": 70, "onset_of_direct_absorption_at_1_per_μm_eV": 8.13, "onset_above_band_gap_eV": 0.31, "onset_of_direct_absorption_at_10_per_μm_eV": 8.26, "direct_absorption_at_589_nm_per_μm": 0, "efficiency_of_an_ideal_solar_cell_0.5_μm_thick_by_direct_absorption_percent": 0.0}, "structure": {"cell": {"a": 12.711, "b": 9.167, "c": 9.251}, "sites": [["Er", "8d", 0.1178, 0.2506, 0.0372], ["S", "4c", 0, 0.5332, 0.25], ["S", "8d", 0.146, 0.1056, 0.3873], ["O", "8d", 0.0406, 0.1627, 0.4208], ["O", "8d", 0.0575, 0.3738, 0.8524], ["O", "8d", 0.076, 0.4411, 0.172], ["O", "8d", 0.1473, 0.0538, 0.9059], ["O", "8d", 0.1736, 0.1407, 0.2366], ["O", "8d", 0.2228, 0.1724, 0.4863]], "relaxed_in": "r²SCAN", "starting_structure": "a calculated one from the Materials Project"}, "ground_state": {"method": "r²SCAN", "program": "our DFT code", "energy_above_hull_meV_per_atom": 0, "magnetic_order_without_4f_moments": "none"}, "notes_on_the_results": {"notes": ["Every transition is moved up by 1.15 eV, which makes the least direct gap 7.82 eV, as in HSE06. That is also its band gap.", "The transition across r²SCAN's least direct gap, at Γ, is forbidden or nearly so: its Kane energy 2|p|²/m is under 0.01 eV. The first transition at that point whose mean Kane energy is 1 eV or more lies 0.58 eV higher.", "Direct absorption that is under 1 per μm, but can still matter in a thick piece, begins at the least direct gap of 7.82 eV.", "The polarisations' onsets lie close together: their spread, from where one reaches 1 per μm to where all do, is 0.03 eV.", "Up to 15 eV, the mean ε₂, smoothed by 0.1 eV, has peaks of 2.7 at 9.0 eV and 3.4 at 11.8 eV."]}, "run_times": {"this_property": ["Our DFT code, HSE06 single point with band energies (68 atoms, 4 k-points, bands at 4 k-points): 6.9 min on 32 vCPUs (AMD EPYC).", "Our DFT code, r²SCAN single point with independent-particle optics (68 atoms, 3×3×3 k-mesh, 516 bands, k·p interpolation between the k-points): 2.2 min on 16 vCPUs (AMD EPYC).", "Our DFT code, r²SCAN single point with independent-particle optics (68 atoms, 3×3×3 k-mesh, 1 k-point for the optics, 201 empty bands): 61 s on 16 vCPUs (AMD EPYC).", "Together these used 4.6 vCPU-hours."]}}